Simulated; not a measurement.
{"material": "amorphous Si₅₅B₄₅ oxynitride with 37% N", "nominal_atomic_percent": {"B": 18.02, "N": 22.19, "O": 37.78, "Si": 22.02}, "how_its_cells_were_made": "The learned potential PET-MAD-S 1.6 cooled 6 melts of about 100 atoms (starting temperature 4000 to 4400 K) at 110 to 120 K/ps, with its pressure corrected to DFT's, to 45% of their starting temperature, and then to 300 K in a few ps. VASP, in r²SCAN+rVV10 without spin, then relaxed each glass's atoms and volume at 0 K. Springs kept the hot anions from pairing. So fast a quench leaves more disorder than a real glass has, and the composition may really crystallise or unmix.", "caution": "Some of these results are doubtful; see the notes after them.", "cell": "Number 3 of 6. One cell's values scatter about the glass's.", "atoms_in_the_cell": {"B": 18, "N": 22, "O": 38, "Si": 22}, "structure": {"method": "A learned potential's quench, last relaxed in r²SCAN+rVV10 by our DFT code.", "cubic_cell_side_angstrom": 10.635, "positions_angstrom": {"B": [[6.61, 2.04, 0.57], [2.33, 8.01, 2.74], [0.1, 8.2, 4.4], [1.73, 7.68, 5.31], [10.16, 4.24, 0.65], [8.73, 1.51, 5.68], [7.8, 6.55, 7.71], [4.48, 8.85, 1.54], [7.06, 1.67, 7.57], [7.37, 9.23, 10.48], [8.58, 9.83, 4.09], [7.85, 3.99, 7.44], [4.86, 0.39, 0.36], [9.12, 7.86, 2.84], [6.35, 4.24, 2.91], [7.15, 0.47, 4.38], [1.13, 8.06, 9.64], [4.55, 5.2, 8.13]], "N": [[4.68, 6.49, 8.78], [0.11, 5.05, 1.68], [4.59, 7.38, 5.79], [0.13, 7.49, 5.7], [9.51, 8.83, 3.84], [4.67, 5.01, 6.69], [1.41, 8.16, 3.85], [7.19, 9.96, 3.51], [7.5, 4.56, 2.05], [8.55, 0.42, 4.86], [6.79, 3.03, 7.3], [5.2, 10.17, 1.47], [4.19, 10.51, 9.82], [6.75, 9.35, 9.39], [0.47, 6.92, 10.23], [2.22, 6.25, 5.62], [0.13, 2.9, 0.81], [2.27, 8.85, 6.09], [2.08, 6.88, 1.85], [2.64, 3.99, 2.31], [4.75, 9.1, 7.54], [9.23, 4.87, 10.34]], "O": [[7.62, 5.3, 7.17], [6.89, 7.47, 7.37], [7.31, 1.22, 1.45], [8.82, 6.89, 8.55], [9.08, 3.6, 7.9], [8.0, 7.1, 3.05], [4.2, 5.46, 0.76], [3.71, 1.77, 3.82], [0.2, 2.06, 6.94], [4.34, 10.28, 5.16], [6.18, 0.79, 8.0], [2.05, 10.53, 8.14], [10.42, 10.11, 7.07], [0.26, 5.45, 7.91], [0.91, 3.27, 8.96], [0.25, 4.33, 5.97], [10.11, 1.1, 9.31], [1.86, 1.1, 10.44], [3.45, 8.8, 2.45], [7.15, 3.12, 10.57], [6.64, 5.86, 10.47], [5.36, 1.66, 0.21], [8.9, 2.78, 5.26], [0.36, 3.08, 3.58], [4.39, 2.1, 6.42], [1.83, 9.05, 10.31], [6.6, 4.93, 4.12], [4.92, 7.87, 0.68], [8.44, 1.21, 7.13], [9.98, 7.61, 1.83], [4.02, 6.14, 3.47], [4.59, 3.9, 8.69], [0.94, 8.13, 8.29], [9.29, 5.1, 4.17], [5.27, 3.49, 2.65], [3.67, 4.14, 4.76], [6.22, 1.37, 4.73], [7.82, 9.28, 1.07]], "Si": [[0.04, 3.61, 7.61], [0.51, 6.64, 1.29], [6.83, 10.35, 1.93], [4.6, 1.21, 5.06], [5.09, 6.46, 10.48], [0.99, 3.66, 2.17], [7.59, 4.64, 0.34], [2.51, 10.43, 9.68], [10.04, 0.89, 7.72], [3.95, 8.97, 6.03], [5.27, 7.46, 7.38], [0.62, 2.07, 10.06], [1.25, 9.37, 7.28], [5.06, 3.4, 7.15], [3.26, 5.66, 2.1], [3.89, 5.79, 5.24], [9.98, 6.05, 9.29], [0.72, 6.03, 6.29], [10.02, 3.76, 4.64], [3.8, 3.34, 3.4], [7.94, 5.54, 3.37], [5.44, 10.1, 8.67]]}}, "density": {"method": "The volume that VASP's r²SCAN+rVV10 gave after the learned potential's quench.", "known_error": "It was 4% from the measured density (root mean square) in 45 oxide glasses and dense films.", "g_per_cm3": 2.39}, "thermal_conductivity": {"method": "Calculated by the harmonic theory of Allen and Feldman, in r²SCAN+rVV10 without spin, by our plane-wave PAW DFT code. That relaxed the cell's atoms again at its volume, to 0.003 eV/Å, and found its force constants by perturbation theory, at 500 eV and Γ. They were interpolated to 4×4×4 wavevectors, with the long-ranged forces of the Born charges. A mode's diffusivity sums its couplings to the others by the heat flux, and we gave that sum's delta function a Gaussian's standard deviation of 1.9 meV, which is four spacings of the lower half of the modes. The modes have Bose–Einstein statistics, and the structure is frozen at every temperature. Anharmonicity, the long free paths of sound waves, any electrons' heat and a film's interfaces are left out.", "known_error": "It usually reads low, and it failed its check on films. For about 55 bulk oxide glasses at room temperature, it gave a median 0.8 of the measured value, and 0.65 to 1.1 for eight in ten. About a quarter of those were measured as diffusivities, which we multiplied by our own heat capacities. For 19 oxide and nitride films the median was 0.8 too, but that range was 0.5 to 1.6, and it predicted the changes between one laboratory's films no better than assuming none. In–Zn and In–Ga–Zn oxides read 0.45 to 0.75, and no oxide of Hf or Zr could be checked. Other temperatures are nearly unchecked, and the cold values can be much lower still, as Si₃N₄'s was at 100 K.", "at_300_k_w_per_m_k": 0.915, "along_x_y_and_z_at_300_k_w_per_m_k": [0.888, 1.01, 0.845], "by_temperature_w_per_m_k": {"100 K": 0.383, "150 K": 0.571, "200 K": 0.716, "250 K": 0.828, "300 K": 0.915, "400 K": 1.04, "500 K": 1.12, "600 K": 1.17}}, "dielectric_response": {"method": "Perturbation theory in r²SCAN+rVV10 by our DFT code, on a shifted 2×2×2 mesh, with the ions' part from the harmonic modes at Γ. One soft mode can dominate that part in a cell.", "known_error": "These weren't themselves checked against measurements. In 356 oxide cells both constants were a median 2% above those of a method in VASP, whose static constant erred by about 25% against measured oxides. That one was 1.6 to 1.8 times too high for five of nine films with much La or Zr, and only 0.4 to 0.6 of the four highest measured constants, those of Nb₂O₅, SrTa₂O₆, LaLuO₃ and a bismuth borate.", "electronic_dielectric_constant": 2.75, "static_dielectric_constant": 5.04, "mean_born_charges_e": {"B": 2.09, "N": -1.99, "O": -1.73, "Si": 3.27}}, "notes_on_the_results": {"caution": ["In this cell, as last relaxed in r²SCAN+rVV10 by our DFT code, boron has only two neighbours within 2 Å at 1 of 18 sites. The learned potential's fast quench often leaves such atoms, which a real glass needn't have. In r²SCAN+rVV10, cells with them typically have a harmonic mode at 1,800 to 2,100 cm⁻¹, which cells without them lack."]}, "run_times": ["r²SCAN+rVV10 relaxation, perturbation theory with a field and Allen–Feldman sums in our DFT code (100 atoms): 444 s on 16 vCPUs (AMD EPYC)."]}